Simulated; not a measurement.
{"formula": "RbBr", "space_group": "Fm-3m", "property": "the optical frequencies, with the atoms that move in each", "method": {"name": "lattice dynamics at Γ, starting from the crystal as relaxed in HSEsol", "program": "our DFT code", "run_in": "HSEsol", "as_run": ["Our DFT code calculated the vibrations at Γ by perturbation theory in HSEsol, for the relaxed crystal."], "in_general": "The harmonic frequencies at the zone centre of the primitive cell are calculated in the ground state's own method and magnetic order, for a metal or an insulator. They leave out the longitudinal shift, anharmonicity and the rest of the zone, so they can't show that a crystal is stable. Against 15 or more crystals' measurements, r²SCAN's and HSE06's highest frequency was typically 2 or 3% off, more if soft. Our DFT code gives the force constants, or VASP the forces on displaced atoms, from which our own scripts take them. The scripts impose the crystal's symmetry and the acoustic sum rule, and find the modes."}, "notes": ["Our DFT code calculated the vibrations at Γ by perturbation theory in HSEsol, for the relaxed crystal."], "values": {"lowest_optical_vibration_at_Γ_in_cm⁻¹": 87, "highest_vibration_at_Γ_without_the_longitudinal_shift_in_cm⁻¹": 87}, "structure": {"cell": {"a": 6.843}, "sites": [["Rb", "4a", 0, 0, 0], ["Br", "4b", 0.5, 0.5, 0.5]], "relaxed_in": "HSEsol", "starting_structure": "a measured one from the Crystallography Open Database"}, "notes_on_the_results": {"notes": ["Optical vibrations at Γ in cm⁻¹: 87 (×3). Its kinetic energy is 52% Br and 48% Rb. In a polar crystal these are the transverse frequencies.", "Each element's frequency in cm⁻¹, if one of its atoms moved in every primitive cell, all in step, with the other atoms held, as a root mean square over sites and directions: Rb 60 and Br 63. The root mean square of all the frequencies at Γ, with the three acoustic ones as zero, is 62 cm⁻¹."]}, "run_times": {"this_calculation": ["Our DFT code, HSEsol DFPT Γ-point phonons with their ground state (2 atoms, 5×5×5 k-mesh): 22 s on 16 vCPUs (Intel Xeon)."]}}